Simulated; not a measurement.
{"material": "amorphous Ta₀.₉Si₀.₁O₂.₄₅ on Ge", "family": "amorphous insulators on silicon, germanium and other cubic channels", "design": {"channel": "Ge", "host": "Ta", "guest": "Si", "share": 0.1, "nitrogen": 0}, "what": "one cell of amorphous Ta₀.₉Si₀.₁O₂.₄₅", "formula": "Ta26O71Si3", "method": "Quenched from the melt with the learned potential PET-MAD, which also gave the vibrations, and relaxed with its cell in r²SCAN (our DFT code). The gap with vibrations is from one snapshot, so its difference from the gap at rest is noisy. A gap is at Γ. It passes over one filled level for every 20 anions, and up to as many empty ones that are spread over fewer than ten atoms. The optical permittivity is from r²SCAN in VASP.", "check_against_measurements": {"summary": "This method failed its check, against internal photoemission from one group on 12 channels and photoemission from seven groups on silicon. Between channels, a change in the insulator's conduction edge over the channel's valence edge was 0.68 eV off (root mean square), where 0.5 was allowed and predicting no change gives 0.70. A change of insulator was 0.69 eV off for electrons, against 0.64, and 0.87 for holes, against 0.92. Without silica, both were about twice as far off as predicting no change. Against internal photoemission, the conduction edges of insulators other than silica lay 0.5 eV too low on silicon, on average, and 0.5 eV too high on germanium. Barriers for holes were 0.7 eV too high on average, and Al₂O₃'s and HfO₂'s on silicon 0.9 to 2.3 eV too high. Nine of the alloy channels weren't compared, SiGe among them. The channel's gap, which the barrier for electrons subtracts, is unchecked, as are the density, the permittivity and the bonds.", "properties": {}}, "caveats": ["By our own rule, a cell is partly crystallised if its cations' strongest Bragg peak is over half a perfect crystal's. Glassy ones have 0.15 to 0.4 of it, and some lie between.", "The hybrid's gaps of these glasses can miss those of real films by about 2 eV either way. Silica's is 9.9 eV against a measured 8.9 (Afanas'ev and Stesmans, 2000)."], "quench_ps": 14.1, "partly_crystallised": false, "density_g_cm3": 6.455, "optical_permittivity_zz": 3.877, "gap_ev": {"r2scan": 4.062, "hse06": 5.134, "dielectric_dependent_pbe0": 5.975, "dielectric_dependent_pbe0_with_vibrations": 5.533}, "cations": {"Si": {"anions_around": 4.0, "median_bond_angstrom": 1.631}, "Ta": {"anions_around": 5.5, "median_bond_angstrom": 1.942}}, "largest_force_left_ev_angstrom": 0.033, "structure_from_learned_potential": {"lattice_angstrom": [[11.507, 0.0, 0.0], [0.0, 11.507, 0.0], [0.0, 0.0, 11.507]], "sites_fractional": [["O", 0.9729, 0.0723, 0.5846], ["O", 0.5733, 0.92, 0.5423], ["O", 0.3482, 0.3742, 0.6718], ["Si", 0.0339, 0.8609, 0.8264], ["Ta", 0.6971, 0.6335, 0.7537], ["O", 0.8514, 0.0668, 0.8734], ["O", 0.0102, 0.1372, 0.2902], ["Ta", 0.544, 0.2109, 0.8264], ["O", 0.1252, 0.3246, 0.6292], ["O", 0.7938, 0.242, 0.0377], ["Ta", 0.6631, 0.7752, 0.4631], ["O", 0.5038, 0.0974, 0.704], ["O", 0.0157, 0.2653, 0.0608], ["Ta", 0.3692, 0.2036, 0.0854], ["O", 0.2171, 0.9832, 0.3003], ["O", 0.5009, 0.7246, 0.4743], ["O", 0.1036, 0.9423, 0.1181], ["O", 0.876, 0.0743, 0.1388], ["O", 0.5163, 0.3111, 0.3249], ["O", 0.4821, 0.0584, 0.3107], ["Ta", 0.76, 0.0747, 0.0041], ["Ta", 0.3086, 0.7162, 0.8454], ["O", 0.3907, 0.5351, 0.2535], ["O", 0.8974, 0.286, 0.684], ["O", 0.1615, 0.5393, 0.2031], ["O", 0.6207, 0.0945, 0.9153], ["O", 0.7424, 0.062, 0.3497], ["O", 0.384, 0.4464, 0.4804], ["Ta", 0.0263, 0.3802, 0.7519], ["O", 0.5472, 0.5566, 0.7253], ["Ta", 0.9494, 0.9037, 0.5541], ["O", 0.5186, 0.2198, 0.136], ["Ta", 0.4961, 0.4375, 0.6255], ["O", 0.5703, 0.3072, 0.6809], ["Si", 0.8275, 0.7828, 0.9891], ["Ta", 0.2581, 0.3375, 0.5312], ["Ta", 0.6105, 0.0713, 0.5851], ["O", 0.1053, 0.5696, 0.4769], ["O", 0.5984, 0.1734, 0.4646], ["Ta", 0.7811, 0.5978, 0.2188], ["O", 0.7502, 0.0909, 0.6668], ["O", 0.9796, 0.3612, 0.2777], ["Ta", 0.0492, 0.9823, 0.2746], ["Ta", 0.5697, 0.6274, 0.002], ["Ta", 0.0703, 0.4915, 0.3283], ["Ta", 0.9103, 0.2391, 0.1901], ["O", 0.928, 0.5763, 0.2931], ["O", 0.1322, 0.368, 0.8824], ["O", 0.9493, 0.9169, 0.7273], ["O", 0.1974, 0.1584, 0.986], ["O", 0.3505, 0.9652, 0.4931], ["O", 0.9511, 0.8037, 0.9251], ["O", 0.6551, 0.057, 0.1518], ["O", 0.4674, 0.5164, 0.0479], ["O", 0.6787, 0.5334, 0.9217], ["O", 0.732, 0.7391, 0.8914], ["O", 0.9058, 0.4098, 0.8802], ["Ta", 0.3325, 0.0796, 0.3618], ["Ta", 0.1322, 0.6532, 0.6187], ["O", 0.1032, 0.9734, 0.8758], ["O", 0.9113, 0.8872, 0.2618], ["Ta", 0.3045, 0.5149, 0.1108], ["O", 0.2524, 0.7454, 0.5355], ["O", 0.0046, 0.7522, 0.5866], ["O", 0.3021, 0.1896, 0.2371], ["O", 0.3558, 0.0385, 0.0609], ["O", 0.6502, 0.8539, 0.3108], ["O", 0.7403, 0.6649, 0.3757], ["O", 0.2918, 0.3609, 0.0791], ["O", 0.5918, 0.4816, 0.4962], ["O", 0.4159, 0.237, 0.9146], ["O", 0.7555, 0.2594, 0.255], ["O", 0.1313, 0.7681, 0.7781], ["O", 0.3853, 0.8172, 0.7184], ["O", 0.0293, 0.1946, 0.8285], ["O", 0.7714, 0.9031, 0.0453], ["O", 0.1752, 0.3765, 0.3947], ["O", 0.8492, 0.6982, 0.0996], ["Ta", 0.512, 0.4662, 0.3488], ["Ta", 0.2091, 0.9819, 0.0039], ["O", 0.6909, 0.7309, 0.6245], ["O", 0.2756, 0.846, 0.9485], ["O", 0.2685, 0.6141, 0.7225], ["O", 0.6446, 0.5039, 0.2645], ["Ta", 0.7582, 0.9492, 0.239], ["O", 0.6552, 0.3184, 0.8823], ["Ta", 0.7752, 0.3954, 0.9655], ["Ta", 0.9068, 0.1287, 0.7216], ["O", 0.4696, 0.7112, 0.9037], ["Si", 0.0945, 0.2464, 0.9459], ["O", 0.8032, 0.8812, 0.497], ["O", 0.6357, 0.6838, 0.1343], ["O", 0.8043, 0.4657, 0.1128], ["O", 0.8084, 0.5419, 0.7135], ["Ta", 0.3921, 0.8238, 0.5569], ["O", 0.051, 0.533, 0.7068], ["O", 0.2708, 0.6119, 0.9782], ["O", 0.0523, 0.9233, 0.4304], ["Ta", 0.6146, 0.1733, 0.2851], ["O", 0.3087, 0.1916, 0.486]]}, "structure_after_r2scan": {"lattice_angstrom": [[11.479, -0.196, -0.086], [-0.196, 12.105, -0.101], [-0.086, -0.101, 10.973]], "sites_fractional": [["O", 0.9854, 0.0473, 0.6134], ["O", 0.5688, 0.9179, 0.5334], ["O", 0.3317, 0.4022, 0.6794], ["Si", 0.0303, 0.8467, 0.8287], ["Ta", 0.7142, 0.6304, 0.7509], ["O", 0.861, 0.06, 0.8682], ["O", 0.0116, 0.1506, 0.3126], ["Ta", 0.5471, 0.2089, 0.8145], ["O", 0.1249, 0.3134, 0.6314], ["O", 0.8063, 0.2379, 0.0356], ["Ta", 0.6525, 0.7777, 0.4645], ["O", 0.5244, 0.1023, 0.6802], ["O", 0.0284, 0.2697, 0.0778], ["Ta", 0.3643, 0.1984, 0.08], ["O", 0.2048, 0.0007, 0.2933], ["O", 0.4921, 0.7285, 0.4769], ["O", 0.0866, 0.9623, 0.107], ["O", 0.8841, 0.0764, 0.1511], ["O", 0.5248, 0.3175, 0.3138], ["O", 0.4782, 0.0638, 0.3197], ["Ta", 0.767, 0.0785, 0.0032], ["Ta", 0.3076, 0.7219, 0.8595], ["O", 0.3991, 0.5282, 0.2439], ["O", 0.9038, 0.2859, 0.6723], ["O", 0.1625, 0.5191, 0.1907], ["O", 0.6343, 0.1027, 0.907], ["O", 0.7141, 0.052, 0.3756], ["O", 0.388, 0.4308, 0.4754], ["Ta", 0.0296, 0.3822, 0.7514], ["O", 0.5523, 0.5636, 0.748], ["Ta", 0.9491, 0.8891, 0.5553], ["O", 0.5195, 0.2109, 0.128], ["Ta", 0.485, 0.4508, 0.6384], ["O", 0.5508, 0.3224, 0.6836], ["Si", 0.8276, 0.7908, 0.9995], ["Ta", 0.2544, 0.3347, 0.5301], ["Ta", 0.6268, 0.0697, 0.5521], ["O", 0.1216, 0.567, 0.4709], ["O", 0.5977, 0.1958, 0.4666], ["Ta", 0.7851, 0.5997, 0.2265], ["O", 0.7581, 0.0989, 0.6494], ["O", 0.9657, 0.3653, 0.2948], ["Ta", 0.0331, 0.0012, 0.2709], ["Ta", 0.5697, 0.6103, 0.9802], ["Ta", 0.0713, 0.4884, 0.3255], ["Ta", 0.9157, 0.2388, 0.2038], ["O", 0.9347, 0.5759, 0.2968], ["O", 0.1366, 0.3701, 0.8902], ["O", 0.9307, 0.867, 0.7279], ["O", 0.195, 0.1586, 0.9826], ["O", 0.3415, 0.9663, 0.496], ["O", 0.9584, 0.8085, 0.9478], ["O", 0.6588, 0.0596, 0.1515], ["O", 0.4638, 0.5007, 0.0165], ["O", 0.6998, 0.5287, 0.9148], ["O", 0.7408, 0.7343, 0.8929], ["O", 0.9071, 0.4088, 0.8771], ["Ta", 0.326, 0.0808, 0.3707], ["Ta", 0.1375, 0.655, 0.6176], ["O", 0.1052, 0.9636, 0.8509], ["O", 0.8966, 0.9001, 0.2665], ["Ta", 0.3083, 0.5007, 0.0998], ["O", 0.2549, 0.7486, 0.5332], ["O", 0.0172, 0.7482, 0.5598], ["O", 0.3068, 0.1892, 0.2388], ["O", 0.351, 0.0404, 0.0504], ["O", 0.6389, 0.8479, 0.2983], ["O", 0.7393, 0.6764, 0.3748], ["O", 0.2984, 0.3504, 0.0724], ["O", 0.5844, 0.5007, 0.5081], ["O", 0.414, 0.2197, 0.8975], ["O", 0.7583, 0.2451, 0.265], ["O", 0.1233, 0.7545, 0.7828], ["O", 0.3812, 0.8273, 0.7282], ["O", 0.0247, 0.2046, 0.8365], ["O", 0.7693, 0.9081, 0.0458], ["O", 0.1716, 0.3733, 0.3914], ["O", 0.8409, 0.7108, 0.1158], ["Ta", 0.5167, 0.4635, 0.3491], ["Ta", 0.2016, 0.9842, 0.9947], ["O", 0.6883, 0.7301, 0.626], ["O", 0.2591, 0.843, 0.9642], ["O", 0.2764, 0.6267, 0.723], ["O", 0.6554, 0.5015, 0.2758], ["Ta", 0.7442, 0.9518, 0.2454], ["O", 0.6506, 0.3167, 0.8916], ["Ta", 0.7785, 0.3931, 0.969], ["Ta", 0.9102, 0.1367, 0.7201], ["O", 0.4661, 0.7152, 0.9168], ["Si", 0.1006, 0.2525, 0.9541], ["O", 0.7984, 0.8792, 0.4972], ["O", 0.6297, 0.6541, 0.1253], ["O", 0.8086, 0.4661, 0.1181], ["O", 0.824, 0.5505, 0.6956], ["Ta", 0.3916, 0.8334, 0.5608], ["O", 0.0624, 0.5251, 0.6994], ["O", 0.2699, 0.61, 0.9808], ["O", 0.0466, 0.9383, 0.4282], ["Ta", 0.607, 0.1783, 0.2841], ["O", 0.3037, 0.1924, 0.4947]]}, "run_times": ["r²SCAN and HSE06 on the channel's crystal in our DFT code (8 atoms): 44 s on 16 vCPUs (Intel Xeon).", "melt, quench and vibrations of the glass with PET-MAD, 6 runs (100 atoms): 1,555 to 1,980 s each on 4 vCPUs (AMD EPYC).", "r²SCAN relaxation of the glass in our DFT code, 6 runs (100 atoms): 198 to 371 s each on 16 vCPUs (AMD EPYC, Intel Xeon).", "levels of the glass in our DFT code, once with HSE06 and twice with dielectric-dependent PBE0, 6 runs (100 atoms): 230 to 503 s each on 16 vCPUs (AMD EPYC, Intel Xeon).", "melt and quench of the insulator on the channel with PET-MAD, 10 runs (228 atoms): 847 to 4,644 s each on 16 vCPUs (AMD EPYC, Intel Xeon).", "r²SCAN relaxation of the stack in our DFT code, 10 runs (228 atoms): 261 to 422 s each on 16 vCPUs (AMD EPYC, Intel Xeon)."]}